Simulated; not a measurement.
{"material": "amorphous SiO₂/largely crystalline HfO₂ with an oxide layer of 50% Nd and 50% Sc", "family": "dipole layers between amorphous silica and largely crystalline hafnia", "design": {"dopant": "Sc", "codopant": "Nd", "share": 50}, "added_cations_1e14_per_cm2": {"Nd": 3.63, "Sc": 3.63}, "method": "Learned potentials made this structure. NEP89 quenched the two films, and PET-MAD relaxed them, and then, with every mass set to 25 u, melted the middle of the stack at 5000 K, held it at 3200 K for 4.5 ps, cooled it to 1400 K in 9 ps and then to 100 K, and relaxed it. r²SCAN in our DFT code at 500 eV (PAW, Γ point, dipole correction) then relaxed it for up to 12 steps, towards 0.12 eV/Å. Atoms tagged 0 stayed where the potentials put them, and those tagged 2 moved as one body. The undoped stacks' and crystalline oxides' values were calculated beforehand in our DFT code, with the same PAW files. A threshold shift is the vacuum step of a blank, which is the same stack with a layer of HfO₂, less this stack's. The learned potential is poor for open 4f shells, so it melted La in place of Nd, and only the DFT relaxation tells the two apart. There Nd is trivalent, with its 4f electrons held in the core, so their levels are left out of the gap.", "check_against_measurements": "This method missed its check: for six elements, differences between mean shifts were 0.32 V off, where 0.25 was allowed and predicting no change gives 0.44. That supports a large change's direction, and not its size. The other quantities are unchecked. No measured shift was compared for Nd. Measured with Sc alone, in other stacks: −0.05 V for a whole film of its oxide, with fixed charge taken out (Adachi et al., ECS Transactions 11(4), 157, 2007).", "limits": "There is no silicon channel, gate metal or fixed charge, and the layer was put at the interface by hand. The potentials have no explicit long-range electrostatics. PET-MAD's energies favour large dipoles more than r²SCAN's do, so it probably exaggerates differences between layers. The slab's free faces can set its gap. The melt's height is fixed by an assumed volume for each oxide, which the added thickness mostly repeats.", "note": "This is one small glass. Its step scatters from glass to glass by 0.6 to 1.2 V, depending on the layer, so only the mean of many is a prediction. A state's shares are as our DFT code divides it among the atoms, and another division would give other shares.", "caution": "Some of these results are doubtful; see the notes after them.", "zero_of_the_shifts": "The blank only adds HfO₂ to HfO₂, which should shift nothing, yet its vacuum step lies 0.26 ± 0.05 V from that of the stack with no layer, for an unknown cause. So the zero of these shifts is unsure by about that much, and those from the blank were mostly more negative than the measured ones.", "threshold_shift_of_all_cells_V": {"mean": -0.433, "standard_error": 0.063, "cells": 128, "mean_from_the_stack_with_no_layer": -0.168}, "r2SCAN": {"vacuum_step_hafnia_less_silica_eV": -0.593, "slab_gap_eV": 3.665, "highest_filled_state_shares": {"O": 0.95, "Si": 0.0, "Hf": 0.05, "Sc": 0.0, "Nd": 0.0}, "lowest_empty_state_shares": {"O": 0.36, "Si": 0.01, "Hf": 0.24, "Sc": 0.32, "Nd": 0.07}, "threshold_shift_V": -1.067, "largest_force_left_eV_per_angstrom": 0.108, "dopants": {"Nd": {"effective_coordination_number": 5.79, "oxygen_bond_angstrom": 2.44, "share_of_its_oxygens_on_Si": 0.38, "share_of_its_oxygens_on_Hf": 0.67}, "Sc": {"effective_coordination_number": 4.66, "oxygen_bond_angstrom": 2.057, "share_of_its_oxygens_on_Si": 0.31, "share_of_its_oxygens_on_Hf": 0.62}}, "Si_O_Si_bridges": 43, "oxygens_on_one_Si": 10, "O_O_bonds": 0}, "structure_from_the_learned_potentials": {"cell_angstrom": [10.5, 10.5, 29.0], "elements": "O O O O O O Si O O O O Si O Si O O O O O O Si Si O O O Si O O Si Si O O Si O O O Si Si O O O Si O Si O Si O O O O O Si Si Si O O Si Si O Si O Si O Si O O O Si O O O Si O Hf Hf O O Hf O Hf Hf O O Hf O O Hf O O O O O Hf Hf Hf O O O O O O Hf O Hf O O O Hf O Hf O Hf Hf Hf O O Hf O O O O O O Hf O O O O O O O O Hf O O O Hf Hf O O Hf Hf O O O O Sc O O O O Sc O Nd O Nd Sc O O O O Sc Nd Nd", "tags": "01110010100100101010101110010100001011001011010001100111001001001101110112221122112222222111111122212222122211122111112121111222112112212122211111111111111111111111", "positions_angstrom": [[5.513, 0.102, 5.569], [9.755, 0.962, 10.098], [9.808, 6.473, 11.99], [6.105, 7.087, 10.338], [1.048, 9.253, 6.333], [4.401, 6.578, 8.457], [4.364, 3.609, 9.719], [0.268, 1.223, 5.528], [5.627, 1.193, 12.918], [9.171, 1.807, 7.514], [7.974, 6.078, 5.4], [4.407, 2.039, 12.291], [6.774, 4.021, 6.378], [9.333, 6.546, 8.142], [9.34, 2.666, 12.434], [2.059, 8.61, 8.646], [8.282, 0.349, 12.112], [5.366, 3.629, 8.46], [9.101, 6.458, 9.706], [2.837, 3.448, 9.02], [5.039, 7.738, 9.351], [8.251, 4.642, 6.178], [4.829, 4.852, 10.681], [7.337, 5.789, 11.834], [4.462, 3.404, 13.201], [6.03, 10.327, 8.583], [4.247, 4.987, 6.415], [6.574, 10.428, 10.116], [10.263, 1.562, 8.666], [2.365, 8.586, 10.228], [8.074, 7.434, 7.587], [4.642, 2.486, 6.161], [9.298, 1.867, 5.894], [9.106, 3.44, 5.456], [0.46, 0.785, 12.542], [2.879, 0.58, 6.068], [7.288, 9.722, 11.428], [0.876, 6.078, 11.471], [4.71, 0.629, 8.042], [7.489, 8.835, 5.473], [3.035, 1.237, 12.526], [4.408, 0.924, 6.452], [1.67, 7.472, 11.21], [1.929, 0.07, 12.415], [7.22, 0.104, 7.53], [3.927, 3.544, 14.798], [5.75, 8.758, 8.346], [9.016, 5.047, 7.568], [2.831, 7.26, 6.512], [1.545, 3.076, 11.41], [1.962, 9.97, 10.92], [1.318, 0.357, 6.448], [1.547, 7.996, 7.239], [1.46, 3.657, 9.928], [5.045, 8.173, 15.105], [1.089, 5.255, 10.11], [7.268, 7.373, 6.153], [4.265, 6.544, 6.835], [6.233, 9.176, 12.49], [5.257, 3.793, 6.847], [1.049, 0.831, 7.985], [5.667, 6.0, 11.509], [5.643, 7.14, 6.193], [7.098, 10.354, 5.918], [4.604, 2.339, 10.715], [3.96, 8.428, 10.336], [0.276, 7.023, 7.521], [9.602, 1.238, 11.711], [4.81, 6.493, 12.734], [0.268, 3.052, 9.05], [8.124, 0.929, 5.256], [8.416, 6.827, 11.111], [2.066, 8.777, 16.236], [0.505, 2.008, 23.313], [0.505, 7.263, 23.312], [5.758, 3.161, 23.735], [9.453, 1.005, 18.234], [0.43, 0.169, 19.357], [9.259, 8.413, 23.736], [9.256, 9.848, 22.208], [2.618, 8.727, 18.252], [5.24, 2.953, 15.661], [2.25, 8.41, 23.738], [7.505, 7.264, 23.317], [7.505, 0.759, 21.727], [4.004, 0.759, 21.725], [2.255, 4.597, 22.215], [5.756, 8.412, 23.744], [9.256, 5.97, 23.685], [4.628, 2.239, 18.372], [4.238, 10.18, 17.969], [0.11, 0.678, 15.467], [2.023, 0.258, 15.704], [8.814, 0.43, 16.379], [7.653, 0.724, 19.579], [9.184, 9.942, 20.149], [7.509, 3.485, 21.92], [4.005, 6.01, 21.73], [0.508, 6.002, 21.732], [1.688, 1.944, 19.724], [0.507, 3.476, 21.923], [4.005, 7.261, 23.316], [5.752, 0.721, 23.682], [2.254, 9.846, 22.206], [4.684, 5.233, 17.738], [0.505, 8.726, 21.913], [2.258, 5.968, 23.686], [5.757, 4.601, 22.211], [7.474, 4.714, 17.588], [3.762, 5.966, 19.338], [8.108, 5.296, 14.945], [5.755, 9.849, 22.212], [9.259, 4.599, 22.214], [5.972, 3.8, 18.533], [6.95, 0.365, 15.136], [9.685, 6.167, 17.379], [3.498, 1.015, 19.489], [5.625, 4.907, 20.086], [2.253, 3.158, 23.743], [7.265, 2.571, 19.381], [4.006, 3.484, 21.926], [2.269, 6.782, 18.165], [2.301, 4.685, 20.035], [0.666, 3.718, 19.498], [1.923, 0.467, 17.726], [9.254, 0.718, 23.68], [4.006, 8.732, 21.927], [0.505, 0.752, 21.728], [10.362, 4.042, 14.748], [9.437, 4.536, 20.074], [7.504, 6.011, 21.732], [6.962, 0.134, 17.71], [5.513, 9.89, 14.191], [9.256, 3.16, 23.74], [5.754, 5.97, 23.684], [5.92, 10.179, 20.096], [7.506, 2.015, 23.309], [0.101, 7.78, 16.708], [7.504, 8.732, 21.925], [2.254, 0.716, 23.679], [4.004, 2.011, 23.311], [9.226, 4.213, 16.52], [2.348, 9.864, 20.045], [2.205, 9.63, 13.689], [4.282, 7.89, 19.232], [3.826, 5.137, 15.075], [5.338, 1.122, 16.727], [0.527, 7.026, 14.901], [8.3, 2.461, 15.958], [0.525, 8.826, 18.482], [9.107, 8.952, 16.31], [1.004, 3.122, 13.349], [8.257, 8.435, 11.131], [6.094, 6.206, 16.013], [1.311, 5.349, 12.852], [8.314, 6.432, 19.321], [9.864, 5.787, 13.992], [2.505, 2.701, 14.824], [4.11, 0.39, 15.338], [6.824, 7.433, 17.925], [0.246, 3.606, 17.637], [5.793, 8.99, 18.506], [7.317, 2.634, 13.913], [2.958, 7.096, 14.144]]}, "structure_after_r2SCAN": {"cell_angstrom": [10.5, 10.5, 29.0], "elements": "O O O O O O Si O O O O Si O Si O O O O O O Si Si O O O Si O O Si Si O O Si O O O Si Si O O O Si O Si O Si O O O O O Si Si Si O O Si Si O Si O Si O Si O O O Si O O O Si O Hf Hf O O Hf O Hf Hf O O Hf O O Hf O O O O O Hf Hf Hf O O O O O O Hf O Hf O O O Hf O Hf O Hf Hf Hf O O Hf O O O O O O Hf O O O O O O O O Hf O O O Hf Hf O O Hf Hf O O O O Sc O O O O Sc O Nd O Nd Sc O O O O Sc Nd Nd", "tags": "01110010100100101010101110010100001011001011010001100111001001001101110112221122112222222111111122212222122211122111112121111222112112212122211111111111111111111111", "positions_angstrom": [[5.513, 0.102, 5.569], [9.759, 0.95, 10.086], [9.859, 6.454, 11.961], [6.12, 7.068, 10.294], [1.048, 9.253, 6.333], [4.401, 6.578, 8.457], [4.364, 3.599, 9.714], [0.268, 1.223, 5.528], [5.688, 1.078, 12.807], [9.171, 1.807, 7.514], [7.974, 6.078, 5.4], [4.487, 1.984, 12.243], [6.774, 4.021, 6.378], [9.333, 6.546, 8.142], [9.29, 2.645, 12.4], [2.059, 8.61, 8.646], [8.348, 0.281, 12.111], [5.366, 3.629, 8.46], [9.106, 6.395, 9.695], [2.837, 3.448, 9.02], [5.041, 7.739, 9.345], [8.251, 4.642, 6.178], [4.853, 4.829, 10.678], [7.346, 5.816, 11.831], [4.682, 3.35, 13.145], [6.03, 10.327, 8.583], [4.247, 4.987, 6.415], [6.616, 10.424, 10.103], [10.263, 1.562, 8.666], [2.388, 8.618, 10.215], [8.074, 7.434, 7.587], [4.642, 2.486, 6.161], [9.298, 1.867, 5.894], [9.106, 3.44, 5.456], [0.509, 0.811, 12.506], [2.879, 0.58, 6.068], [7.359, 9.686, 11.38], [0.941, 6.096, 11.45], [4.71, 0.629, 8.042], [7.489, 8.835, 5.473], [3.071, 1.256, 12.52], [4.408, 0.924, 6.452], [1.679, 7.514, 11.181], [1.967, 0.082, 12.356], [7.22, 0.104, 7.53], [4.118, 3.563, 14.725], [5.75, 8.758, 8.346], [9.016, 5.047, 7.568], [2.831, 7.26, 6.512], [1.575, 3.083, 11.389], [1.985, 10.03, 10.845], [1.318, 0.357, 6.448], [1.547, 7.996, 7.239], [1.463, 3.665, 9.914], [5.14, 8.102, 15.056], [1.121, 5.269, 10.088], [7.268, 7.373, 6.153], [4.265, 6.544, 6.835], [6.328, 9.065, 12.425], [5.257, 3.793, 6.847], [1.049, 0.831, 7.985], [5.677, 6.009, 11.48], [5.643, 7.14, 6.193], [7.098, 10.354, 5.918], [4.622, 2.302, 10.667], [3.982, 8.459, 10.325], [0.276, 7.023, 7.521], [9.624, 1.231, 11.701], [4.771, 6.542, 12.647], [0.263, 3.055, 9.051], [8.124, 0.929, 5.256], [8.455, 6.808, 11.095], [2.231, 8.653, 16.104], [0.724, 1.937, 23.161], [0.724, 7.192, 23.159], [5.977, 3.09, 23.583], [9.619, 0.951, 18.093], [0.611, 0.099, 19.22], [9.478, 8.341, 23.584], [9.475, 9.777, 22.056], [2.796, 8.656, 18.119], [5.408, 2.933, 15.596], [2.469, 8.339, 23.586], [7.724, 7.193, 23.164], [7.724, 0.687, 21.575], [4.224, 0.687, 21.573], [2.474, 4.526, 22.063], [5.975, 8.341, 23.592], [9.475, 5.899, 23.533], [4.717, 2.149, 18.21], [4.412, 10.107, 17.827], [0.268, 0.652, 15.338], [2.145, 0.117, 15.595], [8.977, 0.363, 16.255], [7.834, 0.658, 19.433], [9.379, 9.905, 20.01], [7.728, 3.414, 21.768], [4.224, 5.939, 21.578], [0.727, 5.93, 21.58], [1.885, 1.87, 19.573], [0.726, 3.404, 21.77], [4.224, 7.19, 23.164], [5.971, 0.649, 23.53], [2.473, 9.774, 22.054], [4.8, 5.157, 17.605], [0.724, 8.654, 21.761], [2.477, 5.897, 23.534], [5.976, 4.53, 22.058], [7.559, 4.573, 17.432], [3.928, 5.922, 19.2], [8.174, 5.207, 14.843], [5.974, 9.778, 22.06], [9.478, 4.528, 22.062], [6.046, 3.688, 18.347], [7.046, 0.286, 15.021], [9.745, 6.056, 17.327], [3.678, 0.93, 19.39], [5.909, 4.883, 19.895], [2.472, 3.086, 23.591], [7.334, 2.484, 19.234], [4.225, 3.412, 21.773], [2.398, 6.707, 18.075], [2.519, 4.598, 19.888], [0.869, 3.652, 19.355], [2.077, 0.347, 17.586], [9.473, 0.647, 23.528], [4.225, 8.661, 21.775], [0.724, 0.68, 21.576], [10.488, 4.02, 14.684], [9.628, 4.414, 19.934], [7.723, 5.94, 21.58], [7.128, 0.066, 17.565], [5.604, 9.796, 14.107], [9.475, 3.089, 23.588], [5.972, 5.899, 23.532], [6.126, 10.086, 19.947], [7.725, 1.943, 23.157], [0.21, 7.649, 16.706], [7.724, 8.661, 21.773], [2.473, 0.644, 23.526], [4.223, 1.939, 23.159], [9.358, 4.108, 16.418], [2.545, 9.792, 19.906], [2.278, 9.556, 13.557], [4.461, 7.828, 19.081], [4.062, 5.155, 14.985], [5.468, 1.026, 16.61], [0.645, 6.926, 14.891], [8.438, 2.366, 15.826], [0.715, 8.758, 18.382], [9.298, 8.89, 16.227], [1.157, 3.108, 13.346], [8.338, 8.419, 11.036], [6.211, 6.123, 15.897], [1.424, 5.382, 12.816], [8.199, 6.095, 19.189], [9.928, 5.754, 13.948], [2.674, 2.802, 14.74], [4.208, 0.353, 15.208], [6.943, 7.338, 17.731], [0.404, 3.53, 17.506], [5.981, 8.921, 18.334], [7.356, 2.514, 13.843], [3.016, 7.061, 14.15]]}, "notes_on_the_results": {"known_limit": "Where our DFT code holds a lanthanide's 4f shell in the core, it uses pslibrary's PAW files with an added f projector. That projector was set by agreement with VASP, so a repeat in VASP isn't wholly independent. "}, "run_times": ["melt and quench of 2 cells with the learned potential PET-MAD, 64 runs (164 atoms): 2,202 to 6,378 s each on 4 vCPUs (AMD EPYC, Intel Xeon).", "r²SCAN relaxation in our DFT code, 128 runs (164 atoms): 132 to 704 s each on 16 vCPUs (AMD EPYC, Intel Xeon).", "HSE06 single point in our DFT code, 4 runs (164 atoms): 435 to 778 s each on 16 vCPUs (AMD EPYC)."]}